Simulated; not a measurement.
{"formula": "Mn2WGa", "space_group": "Fm-3m", "property": "optical response and colour of a metal", "method": {"name": "r²SCAN", "program": "dft", "known_error": "In our tests on 21 metals, its reflectance near 633 nm missed the measured one by 4 percentage points in the median, but by 19 to 28 in copper, TiN and AuAl₂, and in an earlier test by 38 in VN."}, "notes": ["The spectrum is that of independent particles, without local fields or spin–orbit coupling. The free electrons' damping isn't calculated, but taken as 0.1 eV. The transitions between bands are smeared by 0.1 eV, and their lifetimes, which would smooth peaks and dips, are left out.", "A reflectance is a flat surface's at normal incidence, and the colour is that of its mirror reflection in daylight. They and ε are means over polarisations. The film is free-standing and has that mean ε, and the sunlight is AM1.5G. The sphere is far smaller than the wavelength, and a value for a range is a mean over photon energy. The dip is the lowest clear local minimum from 390 to 750 nm, and its place is only rough.", "These are the figures of the magnetic order that is given, and can change much with that order. The plasma energy and colour can be far off if the moments are false.", "The lowest plasmon is taken as the first energy at which ε₁ rises through zero with an ε₂ under 2, or under 5 if that zero is sharp. The strongest peak of energy loss can lie far higher. Over 8 eV ε₁ often grazes zero, so the plasmon can be many eV wide, and another zero could have counted. Its energy hasn't been tested against measurement.", "The remaining notes are on the crystal's structure and ground state.", "The magnetic orders were compared without spin–orbit coupling, which is strong on W, and can change which is lowest.", "r²SCAN can give a metal moments that are too large, or that the real one lacks, and can choose the wrong order.", "r²SCAN's large moments on Mn made several metals' volumes over 5% too large in our tests."], "values": {"unscreened_plasma_energy_of_free_electrons_eV": 3.57, "lowest_plasmon_eV": 19.74, "interband_onset_eV": null, "reflectance_percent": {"450 nm": 49, "550 nm": 46, "633 nm": 47, "650 nm": 48}, "permittivity_at_633_nm": {"ε1": 11, "ε2": 19}, "dip_in_reflectance": {"wavelength_nm": 530, "reflectance_percent": 46}, "interband_ε2": {"0.5 eV": 19, "0.75 eV": 22, "1 eV": 23, "1.25 eV": 23, "1.5 eV": 20, "2 eV": 18, "3 eV": 20, "5 eV": 14}, "colour_CIELAB": {"L*": 74, "a*": 1, "b*": -2, "C*": 3}, "sunlight_absorbed_by_an_opaque_piece_percent": 50, "daylight_through_a_10_nm_film_percent": 24, "absorption_of_a_small_sphere_in_water_um2_per_um3": {"400 to 700 nm": 9.2, "700 to 1350 nm": 4.6}, "mean_interband_ε2_from_800_to_2500_nm": 22}, "structure": {"cell": {"a": 6.098}, "sites": [["Mn", "8c", 0.25, 0.25, 0.25], ["W", "4a", 0, 0, 0], ["Ga", "4b", 0.5, 0.5, 0.5]], "relaxed_in": "r²SCAN", "starting_structure": "a calculated one from the Open Quantum Materials Database"}, "ground_state": {"method": "r²SCAN", "program": "dft", "energy_above_hull_meV_per_atom": 154, "magnetic_order": "ferrimagnetic"}, "notes_on_the_results": {"notes": ["The mean ε₁ first rises through zero at 0.59 eV, but with an ε₂ of 27 that is too damped to count as a plasmon. The lowest zero that is sharp, or has little loss, is the plasmon at 19.74 eV.", "Up to 8 eV, the mean ε₂ of the transitions between bands has local peaks of 24 at 1.2 eV and 21 at 3.5 eV. It is already over 1 at 0.3 eV, the lowest energy that is looked at, so no onset is given. A clear window, in which it stays under 1 just above the plasmon, is looked for only where the plasmon lies under 5 eV.", "The absorption of a small sphere of it in water has no strong, clear peak between 0.5 and 5 eV, but rises to 37 μm² per μm³ by 5 eV. The sphere's plasmon needs ε₁ near −3.5 and a small ε₂."]}, "run_times": {"this_property": ["r²SCAN single point with independent-particle optics (4 atoms, 16×16×16 k-mesh, 66 bands, k·p interpolation between the k-points, spin-polarised): 65 s on 4 vCPUs (AMD EPYC)."]}}